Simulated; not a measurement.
{"formula": "NbWMn4", "space_group": "F-43m", "property": "plasma frequency and Fermi velocity", "method": {"name": "r²SCAN", "program": "The DFT code and BoltzTraP2 26.3.1", "known_error": "In our tests on 28 metals, its plasma frequencies missed the measured ones by 13% in the median and were mostly too high, most of all in the magnets Fe and FeSn, at 1.7 and 2.6 times the measured."}, "notes": ["BoltzTraP2 interpolated the bands from 203 irreducible k-points. The sums over the Fermi surface are at 300 K, without spin–orbit coupling, averaged over magnetic domains. The plasma frequency is Drude's, unscreened. All electrons are taken to have one mean free path λ, which isn't calculated. Correlations that make electrons heavier are left out.", "These are the figures of the magnetic order that is given, and can change much with that order.", "The remaining notes are on the crystal's structure and ground state.", "r²SCAN can give a metal moments that are too large, or that the real one lacks, and can choose the wrong order."], "caution": "The crystal's structure or ground state is in some doubt; see the notes after the results.", "values": {"plasma_frequency_eV": 1.64, "rms_fermi_velocity_1e5_m_per_s": 1.06, "resistivity_times_mean_free_path_1e-16_ohm_m2": 21.0}, "structure": {"cell": {"a": 6.963}, "sites": [["Nb", "4a", 0, 0, 0], ["W", "4c", 0.25, 0.25, 0.25], ["Mn", "16e", 0.6249, 0.6249, 0.6249]], "relaxed_in": "r²SCAN", "starting_structure": "a calculated one from the Alexandria database"}, "ground_state": {"method": "r²SCAN", "program": "dft", "energy_above_hull_meV_per_atom": 104, "magnetic_order": "antiferromagnetic"}, "notes_on_the_results": {"notes": ["On their own k-mesh, these sums have 1.30 states per eV and atom at the Fermi level.", "The remaining notes are on the crystal's structure and ground state.", "Another structure of this formula, one built by analogy with a form of TaWFe₄, in space group P-3m1, lies 46 meV per atom below the crystal.", "In its magnetic order, a distortion strains the crystal by up to 0.6% and shifts atoms by up to 0.05 Å, which is averaged out in the structure that is given."]}, "run_times": {"this_property": ["r²SCAN single point with band energies, 3 runs (12 atoms, 500 k-points, spin-polarised): from 33 s (bands at 93 k-points) to 63 s (bands at 320 k-points) on 16 vCPUs (AMD EPYC), summing to 2.5 min.", "BoltzTraP2, band interpolation and Boltzmann transport, 2 runs (12 atoms, 18 bands): 4 s (93 irreducible k-points) and 4 s (203 irreducible k-points) on 4 vCPUs (AMD EPYC).", "Together these used 40 vCPU-minutes."]}}